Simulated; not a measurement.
{"formula": "Cu2HgSnTe3Se", "space_group": "Cm", "property": "lattice thermal conductivity", "of": {"temperature_K": 300}, "method": {"name": "the phonons' Boltzmann equation with three-phonon, four-phonon and isotope scattering but none by electrons, and wave-like tunnelling between branches, on forces from r²SCAN+rVV10", "program": "The DFT code, phono3py 4.13 and FourPhonon 1.3, with our own scripts for the force constants", "known_error": "In our test of r²SCAN near 300 K on 44 crystals that are bonded in three dimensions, it lay typically 13% above single crystals' measured values and 50% above polycrystals', and one in ten was off by a factor of 2. None of those was a metal or a magnet, or held hydrogen."}, "notes": ["Te and Se are ordered here on sites with like surroundings, over which a real sample may mix them at random. The conductivity is the ordered model's. Scattering by disorder is left out, so the disordered alloy's may be several times lower, above all where it mixes unlike masses.", "The conductivity is a mean over directions, for the perfect lattice as it is at 0 K, whether or not that survives to this temperature.", "The force constants were fitted to the forces in 178 randomly displaced supercells, without the long-range forces of Born charges, which need a gap.", "The strongest bonds set the cubic forces' share, which says little of a loosely held atom.", "The carriers' medians are weighted by the heat that each mode carries, and that of the free path needn't be the product of the other two. These medians follow whichever modes still carry the heat, so more scattering can raise them.", "Branches are counted from the lowest at each wavevector.", "The phonons' mesh has 1,458 wavevectors, and a listed mode's share of the heat is that of all its equivalent wavevectors together. The modes nearest Γ also stand for the longer waves that the mesh misses, so their shares, and those of the lowest frequencies, depend on the mesh. The four-phonon rates are sampled at random, so the lifetime and share of a mode that is scattered mostly that way can be far off.", "Tunnelling between branches is in the conductivity, and is left out of the shares of the heat and of the medians.", "The grains' walls are taken to scatter every phonon. The values by axis within one grain have the bulk crystal's tunnelling.", "An element's sites are numbered in the order in which the structure lists them.", "The heat capacity and the diffusivity too are the vibrations' alone.", "The supercells' electrons are smeared by 0.2 eV, which weakens any anomaly that comes from the Fermi surface.", "Wavevectors q are in the reciprocal axes of the conventional cell.", "The values leave out spin–orbit coupling.", "The remaining notes are on the crystal's structure and ground state.", "r²SCAN+rVV10 puts Cu's and Ag's filled d levels too high, so such a compound's gap is typically 0.6 to 1.1 eV too narrow, and can close."], "structure": {"cell": {"a": 8.655, "b": 8.669, "c": 7.407, "beta": 125.39}, "sites": [["Cu", "4b", 0, 0.2369, 0], ["Hg", "2a", 0.4895, 0, 0.4827], ["Sn", "2a", 0.0054, 0, 0.4811], ["Te", "2a", 0.6091, 0, 0.2001], ["Te", "4b", 0.1389, 0.2472, 0.775], ["Se", "2a", 0.1045, 0, 0.2092]], "relaxed_in": "r²SCAN+rVV10", "starting_structure": "a calculated one from the Open Quantum Materials Database"}, "values": {"conductivity_W_per_m_K": 2.0, "conductivity_by_axis_W_per_m_K": {"a": 2.2, "b": 2.2, "c": 1.8}, "principal_conductivities_W_per_m_K": [1.6, 2.2, 2.2], "isotopically_pure_conductivity_W_per_m_K": 2.0, "conductivity_in_100_nm_grains_W_per_m_K": 1.2, "conductivity_by_axis_within_one_100_nm_grain_W_per_m_K": {"a": 1.4, "b": 1.3, "c": 1.0}, "frequency_below_which_heat_is_carried_in_100_nm_grains_cm-1": {"50%": 40, "90%": 83}, "percent_of_heat_by_the_lowest_three_branches_in_100_nm_grains": 47, "lattice_thermal_diffusivity_mm2_per_s": 1.4, "isochoric_heat_capacity_MJ_per_m3_K": 1.42, "heat_carriers": {"median_free_path_nm": 72, "median_speed_km_per_s": 1.6, "median_lifetime_ps": 43, "percent_of_heat_capacity_that_carries_half_the_heat": 0.38}, "frequency_below_which_heat_is_carried_cm-1": {"50%": 21, "90%": 73}, "percent_of_heat_by_frequency_cm-1": {"0 to 10": 14, "10 to 20": 34, "20 to 30": 17, "30 to 40": 5, "40 to 50": 8, "50 to 60": 6, "60 to 70": 4, "70 to 80": 4, "80 to 90": 3, "over 90": 4}, "percent_of_heat_by_branch": {"1": 29, "2": 25, "3": 14, "4": 5, "5": 5, "6": 3, "7 to 24": 18}, "modes_that_carry_the_most_heat": [{"branch": 2, "at": "q = (0, 1/9, 0)", "equivalent_wavevectors": 2, "frequency_cm-1": 8, "speed_km_per_s": 1.9, "lifetime_ps": 480, "percent_of_heat": 3.6}, {"branch": 1, "at": "q = (1/9, 1/9, 0)", "equivalent_wavevectors": 4, "frequency_cm-1": 10, "speed_km_per_s": 1.8, "lifetime_ps": 250, "percent_of_heat": 3.4}, {"branch": 1, "at": "q = (1/9, 1/9, −1/9)", "equivalent_wavevectors": 4, "frequency_cm-1": 10, "speed_km_per_s": 1.8, "lifetime_ps": 190, "percent_of_heat": 2.5}, {"branch": 3, "at": "q = (0, 0, 1/9)", "equivalent_wavevectors": 2, "frequency_cm-1": 20, "speed_km_per_s": 3.1, "lifetime_ps": 99, "percent_of_heat": 2.5}, {"branch": 1, "at": "q = (1/9, 0, 0)", "equivalent_wavevectors": 2, "frequency_cm-1": 8, "speed_km_per_s": 1.6, "lifetime_ps": 380, "percent_of_heat": 2.5}, {"branch": 2, "at": "q = (1/9, 0, 0)", "equivalent_wavevectors": 2, "frequency_cm-1": 8, "speed_km_per_s": 1.6, "lifetime_ps": 360, "percent_of_heat": 2.4}, {"branch": 3, "at": "q = (0, 1/9, 0)", "equivalent_wavevectors": 2, "frequency_cm-1": 15, "speed_km_per_s": 3.4, "lifetime_ps": 97, "percent_of_heat": 2.3}, {"branch": 1, "at": "q = (1/9, 0, −1/9)", "equivalent_wavevectors": 2, "frequency_cm-1": 8, "speed_km_per_s": 1.5, "lifetime_ps": 310, "percent_of_heat": 1.9}], "heat_capacity_weighted_anharmonic_linewidth_percent_of_frequency": 3.1, "cubic_forces_at_classical_thermal_displacements_percent_of_harmonic": 24, "four_phonon_percent_of_heat_carrying_phonons_scattering": 21, "tunnelling_percent_of_conductivity": 4}, "ground_state": {"method": "r²SCAN+rVV10", "program": "dft", "energy_above_hull_meV_per_atom": 16, "magnetic_order": "none"}, "notes_on_the_results": {"notes": ["The direction of the lowest principal value lies along the normal to a and b.", "In r²SCAN+rVV10 the crystal has no gap, or one of under 0.1 eV. Heat that electrons carry, which is most of a good metal's, is left out, and so is their scattering of phonons. In our test, InAs, InSb and black phosphorus, whose calculated gaps are under 0.1 eV, came within 13% of their measured conductivities. Cu, TiC and θ-TaN came within 15% of the lattice's part in published calculations that have that scattering, but W was 4 times as high. Al was about 2 to 3.5 times as high as published even without it. TiN, HfN, TaC and NbC, which were checked for their high values, were 4 to 9 times as high as published lattice parts.", "The conductivity would be 28% higher without four-phonon scattering, and 1% lower in the relaxation-time approximation.", "Our own correction for the longest sound waves, which phono3py's mesh samples poorly, gives 15% of the conductivity.", "Tunnelling isn't calculated again for the mean values without four-phonon scattering, with one isotope of each element and in grains, but is held at 0.08 W/(m K).", "By the fitted force constants, the lowest optical mode at Γ is 33 cm⁻¹, moving the atoms mostly along a, with 48% of its kinetic energy on Hg, 31% on Te (27% on Te2) and 18% on Cu; and the lowest mode of the waves that double the cell, at q = (0, 0, 1/2), is 25 cm⁻¹, moving the atoms mostly along a, with 58% of its kinetic energy on Hg and 22% on Te (13% on Te2). Under 40 cm⁻¹ the fit can be off by tens of cm⁻¹, and can hide a weak instability.", "A separate calculation of its harmonic spectrum, by frozen waves, found no imaginary mode at its own wavevectors."]}, "run_times": {"this_property": ["Drawing of randomly displaced supercells: 1 s on 4 vCPUs (AMD EPYC).", "r²SCAN+rVV10 single point, 182 runs: from 16 s (32 atoms, 18 k-points) to 90 s (40 atoms, 60 k-points) on 16 vCPUs (AMD EPYC), summing to 1.8 h.", "phono3py and FourPhonon, phonon Boltzmann transport with three-phonon scattering and randomly sampled four-phonon processes, after a fit of force constants to given forces (8 atoms, 1,458 three-phonon q-points): 6.5 min on 16 vCPUs (Intel Xeon).", "Together these used 30 vCPU-hours."]}}